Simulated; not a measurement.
{"formula": "Sr2Fe2(PO4)3F2", "space_group": "P-1", "property": "effective masses", "method": {"name": "r²SCAN+U without spin–orbit coupling or phonons, as the bare bands' conductivity masses, averaged over each edge's carriers at 300 K", "program": "The DFT code and BoltzTraP2 26.3.1"}, "notes": ["A carrier's mass is the harmonic mean over directions.", "The distance to the next band is the least at one k-point, among the states within 0.1 eV of the edge.", "The moments are held in their order, which a real crystal may have lost at 300 K. Another order, even of nearly the same energy, can halve or double a heavy mass.", "Values are capped at 50 mₑ. A heavier mass is only rough, and the interpolation's noise can make it far too light.", "These masses can depend strongly on the U, and with the same U two codes differed by a quarter in one of our tests. Real carriers in such a crystal may hop as small polarons, which are left out.", "The remaining notes are on the crystal's structure and ground state.", "In our tests on oxides, the gap in r²SCAN with a U missed measured ones by 0.5 eV on average, and was about as often too wide as too narrow.", "r²SCAN+U can choose the wrong magnetic order, or give one to a crystal that really has none."], "caution": "Some of these results are doubtful; see the notes after them.", "structure": {"cell": {"a": 7.953, "b": 8.552, "c": 8.958, "alpha": 101.69, "beta": 114.37, "gamma": 90.38}, "sites": [["Sr", "2i", 0.1133, 0.3019, 0.4216], ["Sr", "2i", 0.2969, 0.7985, 0.4252], ["Fe", "2i", 0.1852, 0.426, 0.8345], ["Fe", "2i", 0.3329, 0.0766, 0.1647], ["P", "2i", 0.049, 0.7456, -0.0011], ["P", "2i", 0.2686, 0.0439, 0.7597], ["P", "2i", 0.4768, 0.4361, 0.2307], ["O", "2i", 0.0093, 0.6488, 0.1077], ["O", "2i", 0.1466, 0.8992, 0.6292], ["O", "2i", 0.1256, 0.2049, 0.1352], ["O", "2i", 0.1433, 0.6551, 0.8943], ["O", "2i", 0.1738, 0.8908, 0.1342], ["O", "2i", 0.1892, 0.1988, 0.7096], ["O", "2i", 0.2916, 0.0393, 0.936], ["O", "2i", 0.3239, 0.4843, 0.7076], ["O", "2i", 0.3792, 0.4098, 0.0398], ["O", "2i", 0.3768, 0.5311, 0.3236], ["O", "2i", 0.4629, 0.0501, 0.7546], ["O", "2i", 0.4932, 0.7346, 0.7277], ["F", "2i", 0.0421, 0.5835, 0.3933], ["F", "2i", 0.3481, 0.1057, 0.4158]], "relaxed_in": "r²SCAN+U (U = 2.5 eV on Fe)", "starting_structure": "a calculated one from the Materials Project"}, "values": {"electron_mass_mₑ": 5.3, "electron_masses_by_direction_mₑ": {"at 5° from b": 1.9, "at 7° from a": 21, "at 4° from the normal to the ab plane": "over 50"}, "electron_density_of_states_mass_mₑ": 5.4, "effective_density_of_conduction_states_at_300_K_per_cm3": 3.2e+20, "distance_to_the_next_conduction_band_of_its_spin_eV": 0.0, "hole_mass_mₑ": 11, "hole_masses_by_direction_mₑ": {"at 12° from [011]": 9.0, "at 21° from [1−11]": 10, "at 22° from [110]": 19}, "hole_density_of_states_mass_mₑ": 8.0, "effective_density_of_valence_states_at_300_K_per_cm3": 5.7e+20, "distance_to_the_next_valence_band_of_its_spin_eV": 0.0}, "ground_state": {"method": "r²SCAN+U", "program": "dft", "energy_above_hull_meV_per_atom": 35, "magnetic_order": "antiferromagnetic"}, "notes_on_the_results": {"notes": ["Electrons: 1.94 mₑ at 5° from b, 20.8 at 7° from a and 140 at 4° from the normal to the ab plane, with a harmonic mean of 5.26. Their density-of-states mass, with all bands and valleys, is 5.42 mₑ. At the edge's own wavevector, the next band of its spin lies 0.07 eV higher. Among the states within 0.1 eV of the edge, that vertical distance falls to zero.", "The gap of these bands, 0.18 eV, is well under HSE06's, 0.73, but HSE06 can overstate the gaps of such compounds, so either may be the nearer.", "The real crystal may be a metal, without these band edges.", "The magnetic cell is twice as large as the crystal's primitive cell. That folds the bands, so the next band can be the same one, brought from another wavevector."], "on_the_method": {"known_error": "We have no test on magnets or on bands as narrow as its electrons' and holes', whose masses depend strongly on the functional and the U, and whose real carriers often hop as small polarons."}}, "run_times": {"this_property": ["r²SCAN+U single point with band energies, 9 runs (84 atoms, 90 k-points, spin-polarised): from 2.5 min (bands at 1 k-point) to 9.5 min (bands at 160 k-points) on 16 vCPUs (AMD EPYC), summing to 56 min.", "BoltzTraP2, band interpolation and Boltzmann transport (84 atoms, 32 bands, 317 irreducible k-points): 6 s on 4 vCPUs (Intel Xeon).", "Together these used 15 vCPU-hours."]}}